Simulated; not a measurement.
{"formula": "Ba2PtSe", "space_group": "P4/mmm", "property": "spin–orbit splittings at the band edges", "method": {"name": "r²SCAN with spin–orbit coupling", "program": "dft", "known_error": "In our tests on 11 semiconductors with no atom heavier than tellurium, r²SCAN's split-off energies were typically 5% under the measured ones (in Carrier and Wei, arXiv:cond-mat/0403409), while its gaps are usually too narrow, and its spin splittings have had only one test against measurement (Sakano et al., arXiv:1205.3005)."}, "notes": ["The bands, and so the gap, were made self-consistent with spin–orbit coupling, with no atom moved.", "The crystal has an inversion, which with time reversal keeps every level twofold, so no band's spins are split.", "The remaining notes are on the crystal's structure and ground state.", "The gap in r²SCAN+rVV10 is typically 20 to 30% too narrow, by our tests.", "With spin–orbit coupling a gap in r²SCAN+rVV10 is usually too narrow, so it needn't be nearer the real one than the gap without."], "values": {"r²SCAN_gap_without_the_coupling_eV": 1.56, "r²SCAN_gap_with_the_coupling_eV": 1.35, "valence_top_at": "R", "conduction_bottom_at": "R", "valence_spin_splitting_meV": 0, "valence_spin_splitting_coefficient_α_eV_Å": 0, "conduction_spin_splitting_meV": 0, "conduction_spin_splitting_coefficient_α_eV_Å": 0}, "structure": {"cell": {"a": 4.587, "c": 6.481}, "sites": [["Ba", "1a", 0, 0, 0], ["Ba", "1d", 0.5, 0.5, 0.5], ["Pt", "1b", 0, 0, 0.5], ["Se", "1c", 0.5, 0.5, 0]], "relaxed_in": "r²SCAN+rVV10", "starting_structure": "a calculated one from the Alexandria database"}, "ground_state": {"method": "r²SCAN+rVV10", "program": "dft", "energy_above_hull_meV_per_atom": 100, "magnetic_order": "none"}, "notes_on_the_results": {"notes": ["Without the coupling, neither edge is a threefold level that lies clear of the other bands, so no split-off energy is given."]}, "run_times": {"this_property": ["r²SCAN single point, 2 runs (4 atoms): 4 s (64 k-points) and 6 s (256 k-points) on 4 vCPUs (Intel Xeon).", "r²SCAN single point with band energies, 3 runs (4 atoms, 64 k-points): from 4 s (bands at 10 k-points) to 8 s (bands at 29 k-points) on 4 vCPUs (Intel Xeon), summing to 20 s.", "r²SCAN+SOC single point with band energies (4 atoms, 64 k-points, with a search for the band edges over many further k-points): 14 s on 16 vCPUs (AMD EPYC).", "Together these used 5.7 vCPU-minutes."]}}